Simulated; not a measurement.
{"formula": "Ba3Sr3Sb2N2", "space_group": "P6_3/mmc", "property": "point defect", "of": {"defect": "Ba on Sr's site"}, "method": {"name": "r²SCAN+rVV10 supercell at one k-point, searched from several starting structures in PBEsol, relaxed in VASP, given its energies by single points in our DFT code, corrected for its size, and set against HSE06's band edges", "program": "VASP 6.6.1 for the supercells' structures, with our DFT code for their energies, our DFT code for the band edges and the permittivity, and pydefect 0.10.1 for the correction", "known_error": "This sort of defect wasn't checked systematically, but donors' levels deeper than 0.1 eV were 0.4 eV from measured ones on average, and anion vacancies' 0.6 eV; formation energies were 0.5 eV off for Schottky and Frenkel pairs, nearly all in halides, and a like calculation of neutral oxygen vacancies was 0.8 eV off. All those tests but the oxygen vacancies' had VASP's energies for the supercells, and not our DFT code's. The cells weren't relaxed again in our DFT code, which would usually change the energies only slightly."}, "notes": ["Charges from +4 to −2 were calculated, in a supercell of 60 atoms whose images lie 12.6 Å apart. There, at one mean-value k-point, away from Γ, VASP relaxed 22 defect structures with PBEsol, and then, with r²SCAN+rVV10, the best at each charge that the defect held. A relaxation stops, often at its first step in the second functional, once it is predicted to gain under 4 meV more in the first or 8 meV in the second, and that gain is counted. One that runs out of steps may have up to 50 meV left. The size correction (after Kumagai and Oba) uses a static permittivity of 28 to 36 by axis.", "N₂ is taken as no richer than at 1000 K and 1 bar, and all else is at 0 K.", "The remaining notes are on the crystal's structure and ground state.", "Without spin–orbit coupling, a narrow gap in r²SCAN+rVV10 of a compound of Sb, Te, Hg or Tl can be too wide as well as too narrow."], "caution": "Some of these results are doubtful; see the notes after them.", "values": {"host_band_gap_eV": 1.34, "stable_charges": null, "transition_levels": null, "formation_energy_with_fermi_level_at_valence_band_top_eV": {"+4": null, "+3": null, "+2": null, "+1": 0.32, "0": 0.12}, "formation_energy_with_fermi_level_in_mid_gap_eV": 0.12, "growth_for_these_energies": {"favours_the_defect": "most", "chemical_potentials_from_elements_at_0_K_eV": {"Ba": 0.0, "Sr": -0.06}, "in_equilibrium_with": ["the phases into which the crystal would decompose, in its place", "solid Ba₃SbN from the Materials Project", "solid Sr₃SbN from the Materials Project"]}}, "structure": {"cell": {"a": 7.428, "c": 12.553}, "sites": [["Ba", "6h", 0.8277, 0.6554, 0.25], ["Sr", "6g", 0.5, 0, 0], ["Sb", "2a", 0, 0, 0], ["Sb", "2c", "1/3", "2/3", 0.25], ["N", "4f", "1/3", "2/3", 0.6147]], "relaxed_in": "r²SCAN+rVV10", "starting_structure": "a calculated one from the Materials Project"}, "ground_state": {"method": "r²SCAN+rVV10", "program": "our DFT code", "energy_above_hull_meV_per_atom": 12, "magnetic_order": "none"}, "notes_on_the_results": {"notes": ["Aligned by the mean electrostatic potential, HSE06's valence-band top lies 0.32 eV below r²SCAN+rVV10's, and its conduction-band bottom 0.14 eV above r²SCAN+rVV10's, whose gap is 0.88 eV with the supercell's settings. These values leave out spin–orbit coupling, which narrows the ground state's gap by 0.06 eV. Unless it is said below, a deep level stays put while those edges move, so its depth changes by that edge's shift.", "The formation energies and levels are from single points in our DFT code with r²SCAN+rVV10, at the same k-point, on the structures that VASP relaxed: the perfect cell's and the defect's at charges of +4, +3, +2, +1 and 0. The elements' energies are our DFT code's too, as the chemical potentials are. The structures, the spins and the orbitals that decide which states count are VASP's. So are r²SCAN's own gap and band edges above.", "It isn't known whether the defect can turn positive.", "At a charge of 0, it has 2 N at 2.71 Å and 2 Sb at 3.73 to 3.76 Å, where Sr had 2 N at 2.58 Å and 2 Sb at 3.71 Å.", "At a charge of +2 it or the atoms near it can rearrange, but the best such structure that was found didn't come out stable: it has 1 N at 2.52 Å, where Sr had 2 N at 2.58 Å (of which 1 N is now 3.55 Å away), and one N atom has moved 1.5 Å away from the defect's site, and two N have formed a bond of 1.53 Å.", "These energies put the crystal 12 meV per atom above its competing phases of other formulas, which is within the functional's error, so it is taken as level with them, which narrows the chemical potentials' range or fixes them.", "At a charge of +1, where it isn't stable, the last carriers may be the band's own, which only so small a cell holds near the defect. An electron that might trap itself beside it wasn't sought. Only the nearest neighbours are listed, so longer bonds may be left out.", "With two or more holes, this defect may have a lower structure than the search found, since the atoms around it can then bond or move in more ways than were tried. So the values that this is likeliest to change aren't given, and the others are for the structures that were found."]}, "run_times": {"this_property": ["Our DFT code, r²SCAN single point, 2 runs (20 atoms): 14 s (18 k-points) and 14 s (75 k-points) on 4 vCPUs (Intel Xeon 6975P-C).", "Our DFT code, r²SCAN single point with band energies, 2 runs (20 atoms, 75 k-points): 14 s (bands at 3 k-points) and 87 s (bands at 48 k-points) on 4 vCPUs (Intel Xeon).", "Our DFT code, HSE06 single point with band energies (20 atoms, 48 k-points, bands at 2 k-points): 4.2 min on 32 vCPUs (Intel Xeon).", "Our DFT code, r²SCAN single point with band energies (20 atoms, 48 k-points, bands at 4 k-points): 29 s on 4 vCPUs (Intel Xeon).", "Our DFT code, r²SCAN DFPT Γ-point phonons, permittivity and Born charges with their ground state (20 atoms, 75 k-points, further k-points of its own for the field's response): 6.2 min on 16 vCPUs (Intel Xeon).", "pydefect, finite-size charge corrections, 25 runs: 2 to 5 s each on 4 vCPUs, summing to 66 s.", "Our DFT code, r²SCAN+rVV10 single point, 6 runs (60 atoms, 1 k-point): from 33 s to 3.7 min (spin-polarised, charged cell) on 4 vCPUs (Intel Xeon), summing to 13 min.", "Our DFT code, r²SCAN+rVV10 single point with band energies (20 atoms, 48 k-points, bands at 4 k-points): 21 s on 4 vCPUs (Intel Xeon).", "Its runs, timed or not, include those on the perfect crystal, and any on an element, but not those behind its hull of competing phases."]}}